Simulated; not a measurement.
{"material": "PbSn₀.₅Ti₀.₅O₃/KTaO₃ on KTaO₃(001)", "family": "junctions of perovskite oxides", "design": {"substrate": "KTaO3", "face": "001", "first": "PbSn0.5Ti0.5O3", "second": "KTaO3"}, "junction": "PbSn₀.₅Ti₀.₅O₃/KTaO₃ on KTaO₃(001)", "structure": "perovskite", "substrate": "KTaO₃", "face": "(001)", "method": {"program": "dft", "version": "0.2.0 for most permittivities and relaxations of superlattices", "settings": "PAW at 520 eV. Each layer is relaxed in r²SCAN as a strained bulk crystal. Its band edges are those of a dielectric-dependent hybrid, which is PBE0 with its share of exact exchange set once to the inverse of the layer's electronic permittivity in r²SCAN. r²SCAN adds the shifts from a finer k-mesh and from spin–orbit coupling. The potentials at the atoms of an r²SCAN superlattice line up the two layers, whose middles are held while the interfaces relax, and the barriers are the mean of its two interfaces'."}, "check_against_measurements": {"summary": "The barrier for holes was compared with five measured junctions (Schafranek et al., 2011; Treske et al., 2015; Baniecki et al., 2017; Kim et al., 2019; Hoffmann et al., 2026), which are too few for a verdict. Two of the five are photoemission values that their authors think 0.3 and 0.4 eV too small, and two more junctions were left out since laboratories disagree. Its mean error was 0.58 eV in a value, more than the measured values' mean size of 0.34 eV, and 0.43 eV in a change between two junctions, which beats predicting no change (0.73 eV) only through one of the five. Two barriers calculated as 1.1 eV were measured as 0.16 and 0.30 eV, and one calculated as −0.54 eV as 0.15 eV. HSE06, which hadn't been chosen beforehand, did better on the same five, with 0.37 eV in a value and 0.16 eV in a change. The barrier for electrons did worse than predicting no change, with a mean error of 1.2 eV on six junctions, whose values were derived from valence offsets and gaps, or from tunnelling fits that their authors call underestimates (Kim et al., 2017 and 2019; Cho et al., 2021). Alloys and the gaps are unchecked.", "properties": {"barrier for holes": {"bar": "missed, with too few cases, an error in a change of 0.43 eV, against a bar of 0.35 and 0.73 for predicting no change, and an error in a value of 0.58 eV, against a bar of 0.17", "least_change_taken_as_resolved": "0.75 eV"}}, "failed": {"barrier for electrons": "an error in a change of 0.83 eV, against a bar of 0.13 and 0.27 for predicting no change"}}, "warnings": "An alloy is one small ordered cell, the interfaces are undoped, and the atoms don't vibrate. Whether a layer could be grown, or would relax its strain, separate or take another structure, is untested. Each bulk layer keeps a centre of inversion, so a ferroelectric is calculated unpolarised. The superlattice's free planes can polarise. In five junctions with a titanate, barring their moves in the plane changed the r²SCAN line-up by up to 0.05 eV. Relaxed in the DFT code's r²SCAN, eleven alloys' lattice constants lay from 0.1% below to 0.8% above the interpolated ones, so an alloy's strains can be out by that much. Two B cations in equal amounts are in rock-salt order, whose gap may be far from a random alloy's. The layers share an AO plane at one interface and a BO₂ plane at the other, and the barriers are the mean of the two. Those planes leave no charge even where the cations' valences differ, so any electron gas is left out.", "definitions": "The barrier for electrons is the second layer's conduction edge less the first's, and that for holes is the first's valence edge less the second's. Of the four methods, the last is the result, and the only one that the check against measurements speaks of. The substrate only sets the lattice in the plane. Strain is positive under tension, against a lattice that in an alloy is interpolated linearly between calculated ones.", "barriers_from_the_first_layer_into_the_second_eV": {"r²SCAN": {"electrons": -0.523, "holes": 0.419}, "HSE06": {"electrons": -0.498, "holes": 0.658}, "dielectric-dependent hybrid": {"electrons": -0.336, "holes": 0.835}, "that hybrid with spin–orbit coupling": {"electrons": -0.304, "holes": 0.827}}, "calculated_alignment": "staggered (type II)", "layers": [{"material": "PbSn₀.₅Ti₀.₅O₃", "is_an_ordered_model_of_an_alloy": true, "strains_along_the_cell_vectors_in_the_plane_percent": [-0.34, -0.34], "principal_strains_in_the_plane_percent": [-0.34, -0.34], "strain_along_the_growth_percent": 0.48, "mean_bonds_A": {"Sn–O": 2.062, "Ti–O": 1.97}, "mean_B_O_B_angles_degrees": {"in the plane": 164.8, "across the plane": 167.9}, "electronic_permittivity_r2scan": 6.37, "share_of_exact_exchange": 0.157, "orbitals_of_the_edges_r2scan": {"valence": {"O 2p": 0.714, "Pb 6s": 0.275}, "conduction": {"O 2s": 0.194, "O 2p": 0.04, "Sn 5s": 0.124, "Ti 3d": 0.391, "Pb 6p": 0.244}}, "gap_eV": {"r²SCAN": 2.73, "HSE06": 3.42, "dielectric-dependent hybrid": 3.423, "that hybrid with spin–orbit coupling": 3.253}, "structure_before_relaxing_A": {"symbols": ["O", "O", "O", "O", "O", "O", "O", "O", "O", "O", "O", "O", "Sn", "Ti", "Ti", "Sn", "Pb", "Pb", "Pb", "Pb"], "cell": [[5.643, 0.0, 0.0], [0.0, 5.643, 0.0], [0.0, 0.0, 8.023165]], "positions": [[1.269675, 1.551825, -0.200586], [4.091175, 1.269675, 0.200586], [1.551825, 4.373325, -0.200586], [4.373325, 4.091175, 0.200586], [0.28214, 0.0, 2.005791], [2.53936, 2.8215, 2.005791], [1.551825, 1.269675, 4.212169], [4.373325, 1.551825, 3.810996], [1.269675, 4.091175, 4.212169], [4.091175, 4.373325, 3.810996], [-0.28214, 0.0, 6.017374], [3.10364, 2.8215, 6.017374], [0.0, 0.0, 0.0], [2.8215, 2.8215, 0.0], [0.0, 0.0, 4.011582], [2.8215, 2.8215, 4.011582], [2.8215, 0.0, 2.005791], [0.0, 2.8215, 2.005791], [2.8215, 0.0, 6.017374], [0.0, 2.8215, 6.017374]]}, "structure_after_relaxing_A": {"symbols": ["O", "O", "O", "O", "O", "O", "O", "O", "O", "O", "O", "O", "Sn", "Ti", "Ti", "Sn", "Pb", "Pb", "Pb", "Pb"], "cell": [[5.643, 0.0, 0.0], [0.0, 5.643, 0.0], [-0.005142, -0.052658, 8.045238]], "positions": [[1.264724, 1.563367, 8.025376], [4.038103, 1.285331, 0.175086], [1.599754, 4.305011, 7.870151], [4.373134, 4.026975, 0.019862], [0.155678, -0.157122, 2.05473], [2.663251, 2.952293, 1.967889], [1.549063, 1.179146, 4.042481], [4.423825, 1.50984, 3.847532], [1.214032, 4.080501, 4.197705], [4.088795, 4.411196, 4.002757], [5.48218, 0.104463, 5.990508], [2.974606, 2.638049, 6.077349], [-0.0, 0.0, -0.0], [2.8215, 2.8215, 0.0], [-0.002571, -0.026329, 4.022619], [2.818929, 2.795171, 4.022619], [2.795396, -0.04673, 2.034181], [0.023532, 2.841901, 1.988438], [2.842461, -0.005929, 6.011057], [-0.028675, 2.748441, 6.0568]]}}, {"material": "KTaO₃", "is_an_ordered_model_of_an_alloy": false, "strains_along_the_cell_vectors_in_the_plane_percent": [0.0, 0.0], "principal_strains_in_the_plane_percent": [0.0, 0.0], "strain_along_the_growth_percent": -0.0, "mean_bonds_A": {"Ta–O": 1.995}, "mean_B_O_B_angles_degrees": {"in the plane": 180.0, "across the plane": 180.0}, "electronic_permittivity_r2scan": 4.91, "share_of_exact_exchange": 0.204, "orbitals_of_the_edges_r2scan": {"valence": {"O 2p": 1.0}, "conduction": {"Ta 5d": 1.0}}, "gap_eV": {"r²SCAN": 2.626, "HSE06": 3.579, "dielectric-dependent hybrid": 3.922, "that hybrid with spin–orbit coupling": 3.775}, "structure_before_relaxing_A": {"symbols": ["O", "O", "O", "O", "O", "O", "O", "O", "O", "O", "O", "O", "Ta", "Ta", "Ta", "Ta", "K", "K", "K", "K"], "cell": [[5.643, 0.0, 0.0], [0.0, 5.643, 0.0], [0.0, 0.0, 7.98]], "positions": [[1.269675, 1.551825, -0.19951], [4.091175, 1.269675, 0.19951], [1.551825, 4.373325, -0.19951], [4.373325, 4.091175, 0.19951], [0.282136, 0.0, 1.995], [2.539364, 2.8215, 1.995], [1.269675, 1.551825, 4.18951], [4.091175, 1.269675, 3.79049], [1.551825, 4.373325, 4.18951], [4.373325, 4.091175, 3.79049], [-0.282136, 0.0, 5.985], [3.103636, 2.8215, 5.985], [0.0, 0.0, 0.0], [2.8215, 2.8215, 0.0], [0.0, 0.0, 3.99], [2.8215, 2.8215, 3.99], [2.8215, 0.0, 1.995], [0.0, 2.8215, 1.995], [2.8215, 0.0, 5.985], [0.0, 2.8215, 5.985]]}, "structure_after_relaxing_A": {"symbols": ["O", "O", "O", "O", "O", "O", "O", "O", "O", "O", "O", "O", "Ta", "Ta", "Ta", "Ta", "K", "K", "K", "K"], "cell": [[5.643, 0.0, 0.0], [0.0, 5.643, 0.0], [0.0, 0.0, 7.979833]], "positions": [[1.410542, 1.410984, 7.979311], [4.232042, 1.410516, 0.000522], [1.410958, 4.232484, 7.979311], [4.232458, 4.232016, 0.000522], [0.000791, -5.2e-05, 1.994958], [2.820709, 2.821448, 1.994958], [1.410542, 1.410984, 3.990439], [4.232042, 1.410516, 3.989395], [1.410958, 4.232484, 3.990439], [4.232458, 4.232016, 3.989395], [5.642209, 5.2e-05, 5.984875], [2.822291, 2.821552, 5.984875], [0.0, -0.0, 0.0], [2.8215, 2.8215, 0.0], [0.0, -0.0, 3.989917], [2.8215, 2.8215, 3.989917], [2.821659, -0.000217, 1.994958], [-0.000159, 2.821283, 1.994958], [2.821341, 0.000217, 5.984875], [0.000159, 2.821717, 5.984875]]}}], "superlattice": {"thicknesses_A": {"KTaO₃": 21.9, "PbSn₀.₅Ti₀.₅O₃": 26.1}, "atoms_held": [1, 3, 6, 8, 11, 14, 17, 20, 23, 26, 29, 31, 34, 36, 39, 42, 45, 48, 51, 53, 56, 59, 63, 66, 70, 73, 76, 79, 82, 85, 89, 92, 95, 98, 102, 105, 108, 111, 115, 118], "structure_before_relaxing_A": {"symbols": ["O", "O", "O", "O", "O", "O", "O", "O", "O", "O", "O", "O", "O", "O", "O", "O", "O", "O", "O", "O", "O", "O", "O", "O", "O", "O", "O", "O", "O", "O", "O", "O", "O", "Ta", "Ta", "Ta", "Ta", "Ta", "Ta", "Ta", "Ta", "Ta", "Ta", "Ta", "K", "K", "K", "K", "K", "K", "K", "K", "K", "K", "K", "O", "O", "O", "O", "O", "O", "O", "O", "O", "O", "O", "O", "O", "O", "O", "O", "O", "O", "O", "O", "O", "O", "O", "O", "O", "O", "O", "O", "O", "O", "O", "O", "O", "O", "O", "O", "O", "O", "O", "Sn", "Sn", "Sn", "Ti", "Ti", "Ti", "Ti", "Ti", "Ti", "Ti", "Sn", "Sn", "Sn", "Pb", "Pb", "Pb", "Pb", "Pb", "Pb", "Pb", "Pb", "Pb", "Pb", "Pb", "Pb", "Pb"], "cell": [[5.643, 0.0, 0.0], [0.0, 5.643, 0.0], [-0.016712, -0.171138, 48.091564]], "positions": [[1.39383, 1.239846, 48.091042], [1.410542, 1.410984, 7.979311], [1.410542, 1.410984, 15.959144], [4.232042, 1.410516, 7.980355], [4.232042, 1.410516, 15.960188], [1.394246, 4.061346, 48.091042], [1.410958, 4.232484, 7.979311], [1.410958, 4.232484, 15.959144], [4.232458, 4.232016, 7.980355], [4.232458, 4.232016, 15.960188], [0.000791, -5.2e-05, 1.994958], [0.000791, -5.2e-05, 9.974791], [0.000791, -5.2e-05, 17.954624], [2.820709, 2.821448, 1.994958], [2.820709, 2.821448, 9.974791], [2.820709, 2.821448, 17.954624], [1.410542, 1.410984, 3.990439], [1.410542, 1.410984, 11.970272], [1.410542, 1.410984, 19.950105], [4.232042, 1.410516, 3.989395], [4.232042, 1.410516, 11.969228], [4.232042, 1.410516, 19.949061], [1.410958, 4.232484, 3.990439], [1.410958, 4.232484, 11.970272], [1.410958, 4.232484, 19.950105], [4.232458, 4.232016, 3.989395], [4.232458, 4.232016, 11.969228], [4.232458, 4.232016, 19.949061], [-0.000791, 5.2e-05, 5.984875], [-0.000791, 5.2e-05, 13.964708], [2.822291, 2.821552, 5.984875], [2.822291, 2.821552, 13.964708], [2.822291, 2.821552, 21.944541], [-0.0, -0.0, -0.0], [-0.0, -0.0, 7.979833], [-0.0, -0.0, 15.959666], [2.8215, 2.8215, 7.979833], [2.8215, 2.8215, 15.959666], [-0.0, -0.0, 3.989917], [-0.0, -0.0, 11.96975], [-0.0, -0.0, 19.949583], [2.8215, 2.8215, 3.989917], [2.8215, 2.8215, 11.96975], [2.8215, 2.8215, 19.949583], [2.821659, -0.000217, 1.994958], [2.821659, -0.000217, 9.974791], [2.821659, -0.000217, 17.954624], [-0.000159, 2.821283, 1.994958], [-0.000159, 2.821283, 9.974791], [-0.000159, 2.821283, 17.954624], [2.821341, 0.000217, 5.984875], [2.821341, 0.000217, 13.964708], [0.000159, 2.821717, 5.984875], [0.000159, 2.821717, 13.964708], [0.000159, 2.821717, 21.944541], [1.268581, 1.602861, 23.935988], [1.263439, 1.550203, 31.981226], [1.258297, 1.497545, 40.026464], [4.036818, 1.272167, 24.130936], [4.031676, 1.219509, 32.176174], [4.026534, 1.166851, 40.221412], [4.038103, 1.285331, 0.175086], [1.603611, 4.344505, 23.780763], [1.598469, 4.291847, 31.826001], [1.593327, 4.239189, 39.871239], [4.371849, 4.013811, 23.975712], [4.366707, 3.961153, 32.02095], [4.361565, 3.908495, 40.066188], [4.373134, 4.026975, 0.019862], [0.154393, 5.472714, 26.01058], [0.149251, 5.420056, 34.055818], [0.144109, 5.367398, 42.101056], [2.661966, 2.939129, 25.923739], [2.656824, 2.886471, 33.968977], [2.651682, 2.833813, 42.014215], [1.547778, 1.165982, 27.998331], [1.542636, 1.113324, 36.043569], [1.537494, 1.060666, 44.088807], [4.42254, 1.496676, 27.803382], [4.417398, 1.444018, 35.84862], [4.412256, 1.39136, 43.893858], [1.212747, 4.067337, 28.153555], [1.207605, 4.014679, 36.198793], [1.202463, 3.962021, 44.244031], [4.08751, 4.398032, 27.958607], [4.082368, 4.345374, 36.003845], [4.077226, 4.292716, 44.049083], [5.486037, 0.143957, 21.90112], [5.480895, 0.091299, 29.946358], [5.475753, 0.038641, 37.991596], [5.470611, -0.014017, 46.036834], [2.973321, 2.624885, 30.033199], [2.968179, 2.572227, 38.078437], [2.963037, 2.519569, 46.123675], [-0.001285, -0.013164, 23.95585], [-0.006427, -0.065822, 32.001088], [-0.011569, -0.11848, 40.046326], [2.820215, 2.808336, 23.95585], [2.815073, 2.755678, 32.001088], [2.809931, 2.70302, 40.046326], [2.8215, 2.8215, 0.0], [-0.003856, -0.039493, 27.978469], [-0.008998, -0.092151, 36.023707], [-0.01414, -0.144809, 44.068945], [2.817644, 2.782007, 27.978469], [2.812502, 2.729349, 36.023707], [2.80736, 2.676691, 44.068945], [2.794111, -0.059894, 25.990031], [2.788969, -0.112552, 34.035269], [2.783827, 5.47779, 42.080507], [0.022247, 2.828737, 25.944288], [0.017105, 2.776079, 33.989526], [0.011963, 2.723421, 42.034764], [2.846318, 0.033565, 21.921669], [2.841176, -0.019093, 29.966907], [2.836034, -0.071751, 38.012145], [2.830892, -0.124409, 46.057383], [5.61304, 2.735277, 30.01265], [5.607898, 2.682619, 38.057888], [5.602756, 2.629961, 46.103126]]}, "structure_after_relaxing_A": {"symbols": ["O", "O", "O", "O", "O", "O", "O", "O", "O", "O", "O", "O", "O", "O", "O", "O", "O", "O", "O", "O", "O", "O", "O", "O", "O", "O", "O", "O", "O", "O", "O", "O", "O", "Ta", "Ta", "Ta", "Ta", "Ta", "Ta", "Ta", "Ta", "Ta", "Ta", "Ta", "K", "K", "K", "K", "K", "K", "K", "K", "K", "K", "K", "O", "O", "O", "O", "O", "O", "O", "O", "O", "O", "O", "O", "O", "O", "O", "O", "O", "O", "O", "O", "O", "O", "O", "O", "O", "O", "O", "O", "O", "O", "O", "O", "O", "O", "O", "O", "O", "O", "O", "Sn", "Sn", "Sn", "Ti", "Ti", "Ti", "Ti", "Ti", "Ti", "Ti", "Sn", "Sn", "Sn", "Pb", "Pb", "Pb", "Pb", "Pb", "Pb", "Pb", "Pb", "Pb", "Pb", "Pb", "Pb", "Pb"], "cell": [[5.643, 0.0, 0.0], [0.0, 5.643, 0.0], [-0.016712, -0.171138, 48.091564]], "positions": [[1.40384, 1.188042, 48.056929], [1.410542, 1.410984, 7.979311], [1.411603, 1.405632, 15.956623], [4.232042, 1.410516, 7.980355], [4.232516, 1.405982, 15.96086], [1.383461, 4.006125, 48.01237], [1.410958, 4.232484, 7.979311], [1.409944, 4.22835, 15.952565], [4.232458, 4.232016, 7.980355], [4.234344, 4.227753, 15.956875], [0.012099, -0.024695, 1.991817], [0.000791, -5.2e-05, 9.974791], [0.005132, -0.004756, 17.948913], [2.812687, 2.839766, 1.984744], [2.820709, 2.821448, 9.974791], [2.813166, 2.830822, 17.949737], [1.408258, 1.413716, 3.980847], [1.410542, 1.410984, 11.970272], [1.405203, 1.425765, 19.940122], [4.235443, 1.413483, 3.973656], [4.232042, 1.410516, 11.969228], [4.233148, 1.424177, 19.916996], [1.410766, 4.238522, 3.994503], [1.410958, 4.232484, 11.970272], [1.420606, 4.254645, 19.965982], [4.233774, 4.238458, 3.987586], [4.232458, 4.232016, 11.969228], [4.220203, 4.251435, 19.942853], [-0.001801, 0.004284, 5.982637], [-0.000791, 5.2e-05, 13.964708], [2.823613, 2.819975, 5.981471], [2.822291, 2.821552, 13.964708], [2.844633, 2.875265, 21.929453], [-0.004114, 0.093114, 0.034434], [0.0, 0.0, 7.979833], [-0.0006, 0.005182, 15.954015], [2.8215, 2.8215, 7.979833], [2.820088, 2.827222, 15.962935], [0.001839, 0.007926, 4.003098], [0.0, 0.0, 11.96975], [-0.000622, -0.058777, 19.939427], [2.822492, 2.832912, 3.967057], [2.8215, 2.8215, 11.96975], [2.825319, 2.734572, 19.956373], [2.81885, 0.028936, 1.983794], [2.821659, -0.000217, 9.974791], [2.821615, -0.020029, 17.942659], [0.005124, 2.844433, 1.977574], [-0.000159, 2.821283, 9.974791], [0.001225, 2.811092, 17.944386], [2.822292, 0.003729, 5.982013], [2.821341, 0.000217, 13.964708], [0.000399, 2.824004, 5.982004], [0.000159, 2.821717, 13.964708], [-0.001702, 2.796758, 22.001124], [1.426703, 1.480212, 23.980326], [1.263439, 1.550203, 31.981226], [1.251425, 1.497948, 40.017431], [4.186875, 1.459633, 24.04874], [4.031676, 1.219509, 32.176174], [3.995981, 1.12675, 40.199671], [4.221038, 1.367287, 0.00177], [1.50243, 4.281981, 23.873848], [1.598469, 4.291847, 31.826001], [1.599944, 4.238871, 39.916246], [4.150497, 4.265612, 23.962558], [4.366707, 3.961153, 32.02095], [4.372783, 3.889786, 40.078679], [4.227479, 4.191172, -0.031664], [0.050003, 5.527021, 26.022906], [0.149251, 5.420056, 34.055818], [0.136264, 5.368679, 42.106215], [2.705251, 2.956186, 25.934734], [2.656824, 2.886471, 33.968977], [2.67462, 2.749081, 42.02591], [1.542865, 1.166668, 28.005899], [1.542636, 1.113324, 36.043569], [1.538772, 1.035484, 44.099515], [4.464303, 1.554911, 27.841045], [4.417398, 1.444018, 35.84862], [4.384557, 1.319242, 43.997373], [1.179039, 4.041146, 28.091961], [1.207605, 4.014679, 36.198793], [1.197224, 3.913266, 44.179845], [4.051761, 4.4297, 27.970573], [4.082368, 4.345374, 36.003845], [4.144635, 4.221156, 44.046111], [5.608649, 0.032863, 21.89779], [5.475065, 0.076147, 29.948052], [5.475753, 0.038641, 37.991596], [5.59924, -0.215859, 46.090773], [2.958805, 2.637949, 30.035583], [2.968179, 2.572227, 38.078437], [2.822111, 2.506512, 46.141582], [0.004355, 0.00189, 23.959077], [-0.006427, -0.065822, 32.001088], [-0.014907, -0.114254, 40.047399], [2.812089, 2.735189, 23.965213], [2.815073, 2.755678, 32.001088], [2.811804, 2.69372, 40.055794], [2.843564, 2.945195, 0.059156], [0.009585, -0.023266, 27.972552], [-0.008998, -0.092151, 36.023707], [-0.021206, -0.116173, 44.075856], [2.823034, 2.774538, 27.986059], [2.812502, 2.729349, 36.023707], [2.819306, 2.682953, 44.089901], [2.866066, -0.173784, 25.932409], [2.788969, -0.112552, 34.035269], [2.78318, 5.512591, 42.072097], [0.044696, 2.822826, 25.998372], [0.017105, 2.776079, 33.989526], [0.03844, 2.798555, 42.081606], [2.822989, -0.255871, 22.122069], [2.86624, -0.025749, 29.979052], [2.836034, -0.071751, 38.012145], [2.790074, 0.040899, 46.130764], [5.620876, 2.734683, 30.01013], [5.607898, 2.682619, 38.057888], [5.693355, 2.863146, 46.102825]]}}, "run_times": ["r²SCAN relaxation of a strained layer in the DFT code, 4 runs (20 atoms): 20 to 77 s each on 16 vCPUs (AMD EPYC, Intel Xeon).", "r²SCAN bands and permittivity of a strained layer in the DFT code, 2 runs (20 atoms): 50 to 149 s each on 16 vCPUs (AMD EPYC).", "r²SCAN, HSE06, dielectric-dependent hybrid and spin–orbit levels of a strained layer in the DFT code, 2 runs (20 atoms): 105 to 247 s each on 16 vCPUs (AMD EPYC, Intel Xeon).", "r²SCAN relaxation of the superlattice (120 atoms): 386 s on 16 vCPUs (AMD EPYC)."]}